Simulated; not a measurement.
{"conductor": "CuAl2 (θ phase)", "boundary": "(112)[1-10] symmetric tilt boundary", "disorientation_deg": 59, "guest": "Si in place of Al", "series": ["The resistance that guests add to the (112)[1-10] symmetric tilt boundary of CuAl2 (θ phase)", "The resistance that Si adds to conductors' grain boundaries"], "method": "Landauer transmission at zero bias between two semi-infinite perfect crystals, from plane-wave PAW DFT in our DFT code, in r²SCAN, PBEsol and LAK (the meta-GGA of Lebeda, Aschebrock and Kümmel), all on one structure. The junction's potential comes from a slab of 275 atoms, with about 15 Å or more of each crystal, k-points that span 38 Å or more, a Gaussian smearing of 0.1 eV and no search for lower electronic states. Each crystal's potential comes from a bulk run of its own. The plane waves fade out smoothly around 450 eV in r²SCAN, 360 eV in PBEsol and 570 eV in LAK. The conductance per area, G, is averaged over the electrons' energies at 300 K, with the atoms at rest, and is summed over 499 inequivalent k-points in r²SCAN, which the program refined. With G₁ and G₂ the perfect crystals' ballistic conductances, the specific resistance is 1/G − (1/G₁ + 1/G₂)/2, a formula that takes the arriving electrons' directions to be randomised. 1 fΩ m² is 10⁻¹⁵ Ω m². Those sizes and methods are of the cell with 1.21 guests per nm². The clean boundary has the same cutoffs, in its own repeat.", "structure_found_by": "The clean boundary is flat, ordered and at 0 K. 14,672 trials on interatomic potentials, ranked by the learned potential PET-MAD, proposed its forms, at the crystal's own composition. r²SCAN relaxed the best in a periodic bicrystal, whose boundaries are about 12 Å apart, and this is the lowest that ended soundly, or the simplest that ties with it. It was then set between two perfect crystals at r²SCAN's lattice, which were held at the offset of that bicrystal's grains, and r²SCAN relaxed the 18 Å between them again, in a slab with about 7 Å or more of each. At 1.21 guests per nm², a learned potential proposed the guest's sites, r²SCAN relaxed 16 of them, and the lowest sound one was taken. Every cell was relaxed as a bicrystal with guests at one of its two boundaries, whose grains could part and slide, and then between perfect crystals as the clean one was. The guests are an ordered array, and not a random one. The dilute guest had no moment over 0.1 μB, so no cell has spin.", "tests": "On 15 ordered grain boundaries in 11 conductors, 25 Å of each crystal in the slab changed the resistance by at most 0.5%. Relaxing a region about 10 Å thicker around each of those boundaries changed its resistance by at most 2%. As a second code, SIESTA with TBtrans repeated 200 of our smaller ordered boundaries in PBEsol, on the same structures and by the same formula. Of those, 95 had a guest, and 183 were drawn at random. It gave no result on 2 more. Our DFT code's whole resistance differed from SIESTA's by a median 1.3%, and by at most 20%. In seven null tests, in which the guest was the host's own atom in a shaken supercell, the resistance came within 1.5% of the clean boundary's, and our margin for a real change is twice that. Without the refined run, what the guests add in the main method moved by a median 0.2% of the clean boundary's resistance, and by at most 3%, in 51 cells of 19 cases. A null test at copper's coherent twin was then 3.6% off, so without that run the margin is 7% at a boundary that reflects under a tenth.", "lab_check": "We found no usable measurement of what a known amount of an impurity adds to a boundary's resistance. On elemental metals' clean boundaries this method missed its lab check, as in earlier studies, since real polycrystals resisted up to several times as much.", "doubts": ["Some of these results are doubtful; see the notes after them."], "the_dilute_site": {"about": "In r²SCAN, PBEsol and RPBE, on r²SCAN's structures, scaled to each method's lattice, at a fixed length and at 0 K. A negative energy favours the boundary over the guest's lowest such site in the bulk. In 20 tests, twice the area moved such an energy by about 0.04 eV on average (3 to 6% of the mean size), and by 0.2 eV at most. The lab check above isn't of these energies.", "sort": "in place of Al", "distance_from_the_boundary's_plane_A": 0.32, "segregation_energy_eV": {"r²SCAN": -0.07, "PBEsol": -0.03, "RPBE": -0.03}}, "by_coverage": [{"guests_per_nm2": 1.21, "guests'_spacing_along_their_rows_and_between_those_A": [9.8, 8.5], "doubts": ["Some of these results are doubtful; see the notes after them."], "results": {"r²SCAN": {"specific_resistance_fOhm_m2": 0.641, "conductance_per_fOhm_m2": 0.6073, "perfect_crystal's_ballistic_conductance_per_fOhm_m2": 0.995, "percent_of_channels_reflected": 38.9, "program's_estimate_of_the_k_sum's_error_in_the_conductance_percent": 0.8}, "PBEsol": {"specific_resistance_fOhm_m2": 0.564, "conductance_per_fOhm_m2": 0.6507, "perfect_crystal's_ballistic_conductance_per_fOhm_m2": 1.03, "percent_of_channels_reflected": 36.7, "program's_estimate_of_the_k_sum's_error_in_the_conductance_percent": 0.8}, "LAK": {"specific_resistance_fOhm_m2": 0.666, "conductance_per_fOhm_m2": 0.5907, "perfect_crystal's_ballistic_conductance_per_fOhm_m2": 0.974, "percent_of_channels_reflected": 39.3, "program's_estimate_of_the_k_sum's_error_in_the_conductance_percent": 0.8}}, "clean_boundary's_specific_resistance_fOhm_m2": {"r²SCAN": 0.588, "PBEsol": 0.516, "LAK": 0.612}, "added_resistance_fOhm_m2": {"r²SCAN": 0.053, "PBEsol": 0.048, "LAK": 0.054}, "added_as_percent_of_the_clean": {"r²SCAN": 9, "PBEsol": 9, "LAK": 9}, "agreement": "All 3 methods with a value have it raise the resistance, by 9%.", "in_r²SCAN": {"guest's_neighbours_within_1.25_times_its_shortest_bonds_A": {"Cu": [2.36, 2.39, 2.45], "Al": [2.55, 2.59, 2.84, 2.92, 2.96]}, "widening_over_the_clean_boundary_A": -0.02, "grains'_slide_from_the_start_A": 0.02, "largest_change_in_a_distance_under_3.5_A_from_the_start_A": 0.03, "guest's_Bader_charge_e": "left out, as the program doubted its basins"}, "notes_on_the_results": {"doubts": ["In r²SCAN and PBEsol and LAK this cell or the clean one lacks the second, refined self-consistent run, so their difference is less sure."]}}], "the_boundary": {"about": "In r²SCAN, for the clean boundary in the periodic bicrystal. A bond joins unlike atoms within 3.2 Å. An atom is disturbed if its neighbours lie, as a root mean square, over a tenth of the shortest bond from their places in either grain. So small an energy is sensitive to the k-points. ", "lattice_constants_A": [6.001, 6.001, 4.8], "energy_J_m2": 0.232, "excess_volume_A3_per_A2": 0.06, "repeat's_area_A2": 82.8, "the_boundary's_plane_is": "no mirror or glide plane", "disturbed_atoms_per_nm2": 41.1, "net_bonds_missing_per_nm2": -7.3, "shortest_distances_A": {"bicrystal": {"Al–Al": 2.61, "Al–Cu": 2.39, "Cu–Cu": 2.39}, "bulk": {"Al–Al": 2.7, "Al–Cu": 2.56, "Cu–Cu": 2.4}}}, "structure_at_1.21_guests_per_nm2": {"guest's_place_among_the_atoms_between_counted_from_0": 48, "repeat_in_the_plane_A": [[8.4873, 4.8752, 0.0], [0.0, 9.7504, 0.0]], "lower_crystal": {"fills_the_heights_below_A": 3.46, "vectors_A": [[0.0, 4.8752, 0.0], [-8.4873, 0.0, 0.0], [4.2436, -1.1814, 2.089]], "atoms_A": [["Cu", 3.232, 4.838, 5.881], ["Cu", 3.232, 3.656, 7.97], ["Al", 1.111, 8.452, 6.546], ["Al", 5.354, 4.918, 7.305], ["Al", 4.003, 7.275, 5.881], ["Al", 2.462, 6.094, 7.97]]}, "atoms_between_A": [["Cu", 3.233, 10.895, 3.787], ["Al", 2.467, 3.582, 3.786], ["Cu", 3.235, 6.017, 3.793], ["Al", 2.465, 8.457, 3.785], ["Cu", 7.476, 10.9, 3.776], ["Al", 8.246, 13.339, 3.774], ["Cu", 7.482, 6.025, 3.774], ["Al", 8.251, 8.464, 3.773], ["Al", 5.357, 4.763, 4.443], ["Al", 5.352, 9.64, 4.448], ["Al", 1.114, 6.104, 5.203], ["Al", 1.115, 1.239, 5.211], ["Cu", 7.469, 9.731, 5.853], ["Al", 6.705, 12.173, 5.862], ["Cu", 7.477, 4.859, 5.856], ["Al", 6.718, 7.294, 5.858], ["Cu", 3.235, 4.836, 5.89], ["Al", 4.002, 7.278, 5.88], ["Cu", 3.235, 9.72, 5.882], ["Al", 3.994, 2.4, 5.888], ["Al", 1.112, 8.459, 6.487], ["Al", 1.104, 3.591, 6.51], ["Al", 5.351, 4.935, 7.266], ["Al", 5.355, 9.823, 7.297], ["Al", 8.305, 11.046, 7.893], ["Al", 8.27, 6.149, 7.935], ["Cu", 7.493, 13.412, 7.943], ["Cu", 7.487, 8.552, 7.942], ["Al", 2.439, 10.978, 7.97], ["Cu", 3.235, 8.514, 7.974], ["Al", 2.462, 6.097, 7.979], ["Cu", 3.215, 3.648, 7.99], ["Al", 5.353, 7.272, 8.595], ["Al", 5.351, 12.17, 8.621], ["Al", 1.117, 8.66, 9.298], ["Al", 1.083, 3.754, 9.344], ["Al", 6.631, 4.984, 9.798], ["Al", 6.809, 9.942, 9.845], ["Al", 3.971, 9.744, 9.981], ["Al", 3.812, 4.827, 10.1], ["Cu", 3.214, 7.292, 10.113], ["Cu", 3.188, 2.389, 10.12], ["Cu", 7.408, 7.379, 10.143], ["Cu", 7.435, 12.348, 10.238], ["Al", 1.045, 6.198, 10.868], ["Al", 1.116, 1.451, 11.081], ["Al", 5.253, 11.657, 11.368], ["Al", 5.359, 6.645, 11.388], ["Si", 0.28, 8.882, 11.741], ["Al", 8.415, 8.782, 11.876], ["Cu", 5.891, 9.145, 11.921], ["Cu", 6.447, 4.143, 12.128], ["Al", 3.252, 8.477, 12.267], ["Cu", 3.112, 6.037, 12.326], ["Al", 3.09, 3.33, 12.372], ["Al", 7.404, 11.144, 13.004], ["Al", 7.433, 6.222, 13.185], ["Cu", 1.111, 7.473, 13.479], ["Cu", 1.03, 2.58, 13.618], ["Cu", 5.233, 7.486, 13.689], ["Cu", 5.236, 12.364, 13.697], ["Al", 1.805, 10.0, 13.856], ["Al", 4.712, 5.04, 13.85], ["Al", 1.574, 5.04, 13.862], ["Al", 4.553, 10.021, 13.906], ["Al", 7.331, 8.769, 14.485], ["Al", 7.38, 13.538, 14.514], ["Al", 3.121, 7.367, 15.09], ["Al", 3.119, 2.539, 15.152], ["Cu", 1.02, 8.62, 15.783], ["Al", 0.215, 1.338, 15.841], ["Cu", 0.979, 3.755, 15.855], ["Al", 0.217, 6.247, 15.861], ["Cu", 5.226, 8.649, 15.867], ["Al", 6.046, 11.129, 15.89], ["Al", 6.023, 6.254, 15.895], ["Cu", 5.228, 3.773, 15.894], ["Al", 3.109, 9.93, 16.516], ["Al", 3.105, 5.086, 16.515], ["Al", 7.37, 13.441, 17.306], ["Al", 7.352, 8.566, 17.315], ["Cu", 0.99, 9.821, 17.918], ["Al", 1.757, 7.388, 17.924], ["Cu", 0.99, 4.95, 17.947], ["Al", 1.75, 2.509, 17.939], ["Al", 4.457, 7.397, 17.95], ["Al", 4.453, 12.269, 17.952], ["Cu", 5.232, 9.838, 17.95], ["Cu", 5.23, 4.959, 17.962], ["Al", 7.357, 11.094, 18.617], ["Al", 7.358, 6.209, 18.614], ["Al", 3.105, 4.876, 19.365], ["Al", 3.104, 9.749, 19.359], ["Cu", 5.23, 6.132, 20.035], ["Al", 6.009, 3.691, 20.047], ["Cu", 5.229, 11.006, 20.033], ["Al", 6.006, 8.567, 20.043], ["Cu", 0.99, 6.128, 20.033], ["Al", 0.218, 3.687, 20.038], ["Cu", 0.987, 1.246, 20.028], ["Al", 0.22, 8.562, 20.029], ["Al", 3.107, 2.499, 20.719], ["Al", 3.108, 7.382, 20.718]], "upper_crystal": {"fills_the_heights_above_A": 21.075, "vectors_A": [[0.0, -4.8752, 0.0], [8.4873, 0.0, 0.0], [-4.2436, 1.1814, 2.089]], "atoms_A": [["Cu", 5.232, 4.939, 17.941], ["Cu", 5.232, 6.121, 20.03], ["Al", 7.354, 1.325, 18.606], ["Al", 3.11, 4.859, 19.365], ["Al", 4.462, 2.502, 17.941], ["Al", 6.002, 3.683, 20.03]]}}, "notes_on_the_results": {"doubts": ["Its disturbed atoms lie in separate layers, or spread over more than 9 Å, so it may include a fault beside the named boundary, and its values are those of the whole.", "Few or none of the search's random starts led straight to this form, so a lower one may well exist."]}, "run_times": ["r²SCAN relaxation between two leads, in our DFT code (179 atoms): 13 s on one H200.", "r²SCAN relaxation of a bicrystal and its third vector, in our DFT code, 2 runs (138 atoms): 86 to 129 s each on 32 vCPUs (AMD EPYC 9755, Intel Xeon).", "r²SCAN relaxation between two leads, in our DFT code (179 atoms): 357 s on 32 vCPUs (Intel Xeon).", "r²SCAN transmission in our DFT code, 2 runs (275 atoms): 9,808 to 11,443 s each on 32 vCPUs (Intel Xeon).", "PBEsol transmission in our DFT code (275 atoms): 2,805 s on 32 vCPUs (AMD EPYC).", "transmission in our DFT code, with no result as it passed its time limit: 36,004 s on 32 vCPUs (Intel Xeon).", "LAK transmission in our DFT code, 2 runs (275 atoms): 365 to 427 s each on one H100.", "PBEsol transmission in our DFT code (275 atoms): 301 s on one H100."]}